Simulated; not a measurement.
{"material": "perovskite SrHfO₃ with 2 Ca for Sr in 8 formula units, with its cations in a quasi-random order, stress-free", "wanted": "its permittivity, soft modes and gap, as a capacitor's dielectric", "series": ["perovskite SrMO₃ with 2 Ca for Sr in 8 formula units, with its cations in a quasi-random order, stress-free: M changes", "perovskite SrHfO₃ with 2 M for Sr in 8 formula units, with its cations in a quasi-random order, stress-free: M changes", "perovskite SrHfO₃ with n times 1 Ca for Sr, with its cations in a quasi-random order, stress-free: the share changes", "perovskite AHfO₃ with 2 Ca for A in 8 formula units, with its cations in a quasi-random order, stress-free: A changes"], "method": "Plane-wave PAW DFT in VASP 6.6.1 (a patched build, r10), at 0 K and without spin, in a neutral periodic cell, Sr₆Ca₂Hf₈O₂₄. It has a cutoff of 600 eV, mostly the GW potentials, a correction for Pulay stress, and 8 k-points, moved a quarter of a step off Γ. Its cations' order is the one in that cell whose pair correlations are nearest to a random alloy's. The learned potential PET-MAD searched for distortions from 34 shaken starts, and PBEsol relaxed its lowest 3 minima and went on from the lowest. As the cell repeats, its added Ca atoms form endless rows of sites under 4 Å apart. Each functional relaxed the atoms and the lattice itself, and went on downhill wherever a vibration at Γ was unstable, alone or with a strain, whose stiffness was taken from the learned potential. So only distortions with this cell's period were tried. Force constants are by central differences: along all 117 directions in PBEsol, and along the soft and polar ones (23 in r²SCAN+rVV10 and 20 in the LDA) in the others, with PBEsol's between the rest. Optical permittivities and Born charges are by perturbation theory, which VASP doesn't have for meta-GGAs. So each permittivity that is labelled r²SCAN+rVV10 has that functional's structure and forces, but PBEsol's optical part and Born charges on that structure. For fields of 1 MV/cm, the atoms are relaxed at fixed strain under the field's forces on their zero-field Born charges, with the symmetry that the field leaves. Gaps are on a finer mesh through Γ. A hybrid's is for the r²SCAN+rVV10 structure, as PBEsol's gap there plus the hybrid's change from it on a coarse mesh. The dielectric-dependent hybrid is PBE0 with its share of exact exchange set to 1 over PBEsol's mean optical permittivity there.", "definitions": "Permittivities are relative and at fixed strain, for one domain with classical ions at 0 K, and have no part from moving walls, hopping defects or carriers. a, b and c are the conventional axes of the ideal perovskite structure, as this cell deforms them. Where it shears them, values along a, b and c are along the three perpendicular directions that lie nearest to them. A mean is a third of the trace. A numerical range is for every force constant being 0.1 eV/Å² stiffer or softer, and a permittivity is given as over a value where a direction that carries a dipole is too flat to resolve. The permittivity between two fields is the change in electric displacement over the change in field, each applied to the relaxed cell. An axis's soft mode is the lowest transverse vibration that gives at least a tenth of the ions' permittivity along it, or else the one that gives most. Where several give about a tenth, a slight change in the forces can change which that is. A negative frequency is an imaginary one. A polar distortion is one that allows a polarisation which the ions on their ideal sites wouldn't, and may be only a dopant's off-centring. Shifts are from the nearest ideal sites, less the anions' mean shift. Their polarisation has no part from the electrons, and includes that of the atoms that move around a dopant or vacancy, which isn't ferroelectricity. Space groups hold within 0.012 Å, and coordinations are Hoppe's effective ones. A cell's framework is the bonds of the cations on Hf's sites, up to 1.3 times each one's mean length. The cell counts as its phase while it keeps most of the ideal framework's bonds, gains few others, and keeps roughly its shape, so it may be tilted, distorted, or rebuilt around a dopant.", "known_errors": ["Against measurements, where the first method is judged by marks that were set beforehand. In these checks alone, a cell with any polar distortion counts as having a 1/ε of 0, since none of the measured crystals is ferroelectric.", "1/ε of zirconates, hafnates, scandates and like perovskites at room temperature, in r²SCAN+rVV10, PBEsol and the LDA: 22 values are off by a mean 10%, 13% and 11%, or with signs −2.5%, −8% and −2.3% (mark 20%). That passes.", "1/ε between undoped oxides or their axes, in r²SCAN+rVV10, PBEsol and the LDA: 20 changes are off by 23%, 24% and 26% of their mean size (mark 50%); the sign is right in 20, 20 and 20 of 20 (mark 80%). That passes. Scored again afterwards, with each polar cell's own permittivity: 20 changes are off by 24%, 26% and 26% of their mean size; the sign is right in 20, 19 and 20 of 20.", "1/ε with doping or alloying, in rutile, perovskites and MgO, where Al in rutile has only a sign, in r²SCAN+rVV10, PBEsol and the LDA: 7 changes are off by 132%, 122% and 136% of their mean size (mark 50%); the sign is right in 8, 5 and 7 of 10 (mark 80%). That misses. Scored again afterwards, with each polar cell's own permittivity: 7 changes are off by 62%, 72% and 63% of their mean size; the sign is right in 8, 6 and 7 of 10.", "The permittivity in a field has no check against measurements for such oxides.", "Undoped oxides' soft modes at room temperature, in r²SCAN+rVV10, PBEsol and the LDA: 11 values are off by a mean 17%, 27% and 15%, or with signs −14%, −27% and −9% (mark 15%). That misses.", "Undoped oxides' lattice constants at room temperature, in r²SCAN+rVV10, PBEsol and the LDA: 12 values are off by a mean 0.2%, 0.3% and 1.2%, or with signs −0.2%, −0.3% and −1.2% (mark 0.5%). That passes.", "Undoped oxides' optical permittivity, which for the first method is PBEsol's on its structure, in r²SCAN+rVV10, PBEsol and the LDA: 7 values are off by a mean 15%, 16% and 15%, or with signs 15%, 16% and 15% (mark 10%). That misses.", "Undoped oxides' gaps, mostly optical ones, in HSE06, the dielectric-dependent hybrid, r²SCAN+rVV10, PBEsol and the LDA: 18 values are off by a mean 8%, 6%, 29%, 42% and 40%, or with signs −2.6%, 3.0%, −29%, −42% and −40% (mark 10%); 11 changes are off by 38%, 20%, 38%, 48% and 43% of their mean size (mark 50%); the sign is right in 10, 11, 10, 9 and 10 of 11 (mark 80%). That passes.", "A ferroelectric cell's permittivity is that of one frozen domain. So a dopant or strain that makes it more polar can lower it here, and yet raise it at room temperature, by bringing the Curie point nearer. No such permittivity has a check against measurements.", "A finer k-mesh moved a soft mode's force constant by up to 0.1 eV/Å² in rutile, anatase and SrTiO₃, which is about 3% of a permittivity of 100, and 30% of one of 1,000. Equivalent axes can differ by as much. Four cases were repeated whole on finer meshes, which moved their gaps by under 1%.", "In the first 63 repeats in Quantum ESPRESSO, with other potentials, PBEsol's 1/ε differed by a median 3%. Soft crystals differed more: KTaO₃'s permittivity was about 330 here and 2,500 there, and BaO's 109 and 75.", "A doped cell is one arrangement, and not an average over them. So the arrangement, and the cell's shape, can decide the sign of a change, and of a trend with the share.", "The learned potential slightly favours polar forms. Of the first 135 cells that were searched again from another seed, two ended lower, by 1 and 4 meV per formula unit. "], "static_permittivity_along_a_b_c": {"r²SCAN+rVV10": [28.2, 24.8, 30.0], "PBEsol": [30.8, 26.7, 33.7], "LDA": [28.2, 24.8, 31.3]}, "mean_static_permittivity": {"r²SCAN+rVV10": 27.7, "PBEsol": 30.4, "LDA": 28.1}, "optical_permittivity_along_a_b_c": {"PBEsol on the r²SCAN+rVV10 structure": [4.43, 4.47, 4.42], "PBEsol": [4.44, 4.47, 4.42], "LDA": [4.46, 4.5, 4.44]}, "along c (the most polarisable axis in PBEsol)": {"static_permittivity's_numerical_range": {"r²SCAN+rVV10": [29.0, 31.0], "PBEsol": [32.4, 35.1], "LDA": [30.3, 32.5]}, "permittivity_between_fields_of_±1_MV_per_cm": {"r²SCAN+rVV10": 29.9, "PBEsol": 33.6, "LDA": 31.3}, "polarisation_gained_in_each_field_uC_per_cm2": {"r²SCAN+rVV10": [2.56, 2.56], "PBEsol": [2.89, 2.89], "LDA": [2.68, 2.68]}, "energy_stored_in_each_field_J_per_cm3": {"r²SCAN+rVV10": [1.28, 1.28], "PBEsol": [1.44, 1.44], "LDA": [1.34, 1.34]}}, "soft_mode_along_a_b_c_per_cm": {"r²SCAN+rVV10": [196, 224, 131], "PBEsol": [140, 186, 91], "LDA": [103, 191, 94]}, "its_share_of_the_ions'_permittivity": {"r²SCAN+rVV10": [0.17, 0.23, 0.19], "PBEsol": [0.11, 0.13, 0.12], "LDA": [0.12, 0.15, 0.11]}, "the_cell's_lowest_and_highest_optical_vibration_per_cm": {"PBEsol": [67, 804]}, "gap_eV": {"r²SCAN+rVV10": 4.82, "PBEsol": 4.22, "LDA": 4.19, "HSE06": 5.91, "dielectric-dependent hybrid": 6.43}, "dielectric-dependent_hybrid's_share_of_exact_exchange": 0.225, "space_group": {"r²SCAN+rVV10": "P2_1/m", "PBEsol": "P2_1/m", "LDA": "P2_1/m"}, "a_b_c_A": {"r²SCAN+rVV10": [4.048, 4.061, 4.048], "PBEsol": [4.045, 4.059, 4.043], "LDA": [4.009, 4.025, 4.006]}, "angles_deg": {"r²SCAN+rVV10": [90.0, 90.0, 90.6], "PBEsol": [90.0, 90.0, 90.8], "LDA": [90.0, 90.0, 90.8]}, "volume_per_formula_unit_A3": {"r²SCAN+rVV10": 66.55, "PBEsol": 66.37, "LDA": 64.66}, "mean_polar_shift_of_Hf_along_a_b_c_A": {"r²SCAN+rVV10": [0.0, 0.0, 0.0], "PBEsol": [0.0, 0.0, 0.0], "LDA": [0.0, 0.0, 0.0]}, "mean_angle_at_the_anions_that_join_octahedra_deg": {"r²SCAN+rVV10": 154.3, "PBEsol": 153.5, "LDA": 152.6}, "what_explains_them_in_r²SCAN+rVV10": {"by_element": {"Ca": {"mean_bond_A": 2.524, "shortest_bond_A": 2.397, "coordination": 6.7, "largest_shift_A": 0.25, "mean_PBEsol_born_charge_along_a_b_c_e": [2.36, 2.67, 2.43]}, "Sr": {"mean_bond_A": 2.646, "shortest_bond_A": 2.474, "coordination": 7.8, "largest_shift_A": 0.21, "mean_PBEsol_born_charge_along_a_b_c_e": [2.52, 2.5, 2.46]}, "Hf": {"mean_bond_A": 2.079, "shortest_bond_A": 2.059, "coordination": 6.0, "largest_shift_A": 0.04, "mean_PBEsol_born_charge_along_a_b_c_e": [5.65, 5.72, 5.68]}, "O": {"largest_shift_A": 0.55, "mean_PBEsol_born_charge_along_a_b_c_e": [-2.71, -2.75, -2.71]}}, "framework's_bonds": {"ideal": 48, "lost": 0, "new": 0}, "valence_edge": {"over_the_mean_potential_at_the_oxygen_cores_eV": 121.5, "elements'_shares": {"O": 0.93, "Hf": 0.05}}, "conduction_edge": {"over_the_mean_potential_at_the_oxygen_cores_eV": 126.31, "elements'_shares": {"Hf": 0.83, "Sr": 0.09, "O": 0.07}}}, "changes": {"from": "perovskite SrHfO₃, stress-free", "1000 over the mean static permittivity": {"r²SCAN+rVV10": -0.2, "PBEsol": -0.4, "LDA": -0.4, "methods_agree_on_the_sign": "too close to tell"}, "the permittivity between fields of ±1 MV/cm along the most polarisable axis": {"r²SCAN+rVV10": 1.8, "PBEsol": 2.2, "LDA": 2.1, "methods_agree_on_the_sign": "yes"}, "the gap, in eV": {"r²SCAN+rVV10": 0.04, "PBEsol": 0.04, "LDA": 0.05, "HSE06": 0.05, "dielectric-dependent hybrid": 0.04, "methods_agree_on_the_sign": "yes"}}, "a_further_search": "A search three times as long as the first, from another seed, ended no more than 0.5 meV per formula unit lower in PBEsol.", "r²SCAN+rVV10_structure": {"cell_A": [[8.096, -0.043, 0.0], [-0.043, 8.123, 0.0], [0.0, 0.0, 8.096]], "fractional_positions": {"Ca": "0.0272 0.9867 0.0000; 0.9728 0.0133 0.5000", "Sr": "0.0124 0.4777 0.0000; 0.9876 0.5223 0.5000; 0.5127 0.9836 0.0000; 0.4873 0.0164 0.5000; 0.5154 0.4868 0.0000; 0.4846 0.5132 0.5000", "Hf": "0.2468 0.2463 0.2505; 0.2468 0.2463 0.7495; 0.2487 0.7513 0.2501; 0.2487 0.7513 0.7499; 0.7513 0.2487 0.2499; 0.7513 0.2487 0.7501; 0.7532 0.7537 0.2495; 0.7532 0.7537 0.7505", "O": "0.2799 0.2903 0.0000; 0.9983 0.2041 0.2001; 0.2867 0.9991 0.2097; 0.2064 0.1971 0.5000; 0.9983 0.2041 0.7999; 0.2867 0.9991 0.7903; 0.1943 0.7286 0.0000; 0.0017 0.7959 0.2999; 0.2112 0.4984 0.2826; 0.3004 0.7704 0.5000; 0.0017 0.7959 0.7001; 0.2112 0.4984 0.7174; 0.6996 0.2296 0.0000; 0.4988 0.2828 0.2930; 0.7133 0.0009 0.2903; 0.8057 0.2714 0.5000; 0.4988 0.2828 0.7070; 0.7133 0.0009 0.7097; 0.7936 0.8029 0.0000; 0.5012 0.7172 0.2070; 0.7888 0.5016 0.2174; 0.7201 0.7097 0.5000; 0.5012 0.7172 0.7930; 0.7888 0.5016 0.7826"}}, "run_times": ["a search with the learned potential PET-MAD, 4 runs (20 to 40 atoms): 56 to 304 s each on 16 vCPUs (AMD EPYC, Intel Xeon).", "PBEsol relaxation in VASP, 7 runs (40 atoms): 263 to 808 s each on 32 vCPUs (AMD EPYC, Intel Xeon).", "PBEsol forces on displaced atoms in VASP, 5 runs (40 atoms): 1,266 to 2,948 s each on 32 vCPUs (AMD EPYC).", "r²SCAN+rVV10 relaxation in VASP (40 atoms): 879 s on 32 vCPUs (AMD EPYC).", "PBEsol permittivity and Born charges by perturbation theory in VASP, 2 runs (40 atoms): 1,256 to 1,980 s each on 32 vCPUs (AMD EPYC).", "r²SCAN+rVV10 forces on displaced atoms in VASP, 5 runs (40 atoms): 727 to 1,209 s each on 32 vCPUs (AMD EPYC, Intel Xeon).", "r²SCAN+rVV10 relaxation under constant forces in VASP (40 atoms): 1,154 s on 32 vCPUs (AMD EPYC).", "r²SCAN+rVV10 levels on a fine mesh in VASP (40 atoms): 821 s on 32 vCPUs (AMD EPYC).", "PBEsol relaxation under constant forces in VASP (40 atoms): 522 s on 32 vCPUs (AMD EPYC).", "PBEsol levels on a fine mesh in VASP, 2 runs (40 atoms): 552 to 607 s each on 32 vCPUs (AMD EPYC).", "LDA relaxation in VASP (40 atoms): 403 s on 32 vCPUs (AMD EPYC).", "LDA forces on displaced atoms in VASP, 2 runs (40 atoms): 516 to 1,227 s each on 32 vCPUs (AMD EPYC).", "LDA permittivity and Born charges by perturbation theory in VASP (40 atoms): 1,479 s on 32 vCPUs (AMD EPYC).", "LDA relaxation under constant forces in VASP (40 atoms): 311 s on 32 vCPUs (AMD EPYC).", "LDA levels on a fine mesh in VASP (40 atoms): 719 s on 32 vCPUs (AMD EPYC).", "HSE06 single point in VASP, 3 runs (20 to 40 atoms): 391 to 1,271 s each on 32 vCPUs (AMD EPYC).", "dielectric-dependent hybrid single point in VASP (40 atoms): 1,231 s on 32 vCPUs (AMD EPYC).", "PBEsol relaxation in VASP, 4 runs (20 atoms): 111 to 195 s each on 16 vCPUs (AMD EPYC, Intel Xeon).", "PBEsol forces on displaced atoms in VASP, 4 runs (20 atoms): 451 to 791 s each on 16 vCPUs (AMD EPYC, Intel Xeon).", "r²SCAN+rVV10 relaxation in VASP, 2 runs (20 atoms): 703 to 967 s each on 16 vCPUs (AMD EPYC).", "PBEsol permittivity and Born charges by perturbation theory in VASP, 2 runs (20 atoms): 519 to 544 s each on 16 vCPUs (AMD EPYC).", "r²SCAN+rVV10 forces on displaced atoms in VASP, 4 runs (20 atoms): 689 to 811 s each on 16 vCPUs (AMD EPYC).", "LDA relaxation in VASP, 2 runs (20 atoms): 231 to 301 s each on 16 vCPUs (AMD EPYC).", "LDA forces on displaced atoms in VASP, 5 runs (20 atoms): 120 to 584 s each on 16 vCPUs (AMD EPYC).", "PBEsol levels on a fine mesh in VASP, 2 runs (20 atoms): 204 to 229 s each on 16 vCPUs (AMD EPYC)."]}